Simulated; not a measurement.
{"formula": "Bi(BF4)3", "space_group": "P6_3/m", "property": "point defect", "of": {"defect": "interstitial Bi"}, "method": {"name": "r²SCAN supercell at one k-point, searched from several starting structures in PBEsol, corrected for its size, and set against HSE06's band edges", "program": "VASP 6.6.1, with our DFT code for the band edges and the permittivity, and pydefect 0.10.1 for the correction"}, "notes": ["Charges from +3 to −3 were calculated, in a supercell of 96 atoms whose images lie 10.6 Å apart. There, at one mean-value k-point, away from Γ, VASP relaxed 24 defect structures with PBEsol, and then, with r²SCAN, the best at each charge that the defect held. A relaxation stops, often at its first step in the second functional, once it is predicted to gain under 4 meV more in the first or 8 meV in the second, and that gain is counted. One that runs out of steps may have up to 50 meV left. The size correction (after Kumagai and Oba) uses a static permittivity of 7.1 to 12.9 by axis.", "The band edges are HSE06's, by our DFT code, 8.0 eV apart. Aligned by the mean electrostatic potential, HSE06's valence-band top lies 0.99 eV below r²SCAN's, and its conduction-band bottom 0.28 eV above r²SCAN's, whose gap is 6.68 eV with the supercell's settings. These values leave out spin–orbit coupling, which narrows the ground state's gap by 1.62 eV. Unless it is said below, a deep level stays put while those edges move, so its depth changes by that edge's shift.", "The remaining notes are on the crystal's structure and ground state.", "Without spin–orbit coupling, the gap in r²SCAN of a compound of Pb, Bi or Po can be far wider than the real one, as it is in PbTe and Bi₂Te₃.", "With spin–orbit coupling a gap in r²SCAN is usually too narrow, so it needn't be nearer the real one than the gap without."], "caution": "Some of these results are doubtful; see the notes after them.", "values": {"stable_charges": null, "transition_levels": null, "formation_energy_with_fermi_level_at_valence_band_top_eV": null, "formation_energy_with_fermi_level_in_mid_gap_eV": null}, "structure": {"cell": {"a": 8.947, "c": 5.754}, "sites": [["Bi", "2c", "1/3", "2/3", 0.25], ["B", "6h", 0.3836, 0.0923, 0.25], ["F", "6h", 0.0245, 0.4738, 0.25], ["F", "6h", 0.2123, 0.0115, 0.25], ["F", "12i", 0.2018, 0.7456, 0.5515]], "relaxed_in": "r²SCAN", "starting_structure": "a guess, made by putting other elements into another crystal's structure, and relaxing or resizing it with learned potentials"}, "ground_state": {"method": "r²SCAN", "program": "our DFT code", "energy_above_hull_meV_per_atom": 0, "magnetic_order": "none"}, "notes_on_the_results": {"notes": ["The defect's levels aren't settled, since at a charge of 0 and −1 a run didn't finish or didn't settle, and at a charge of +3 and −3 the whole cell rearranged. Started from the same rearrangement, the perfect supercell gains nothing that matters in PBEsol, so the rearrangement is the defect's own, and reaches too far for this cell.", "The study goes on without counting those runs of the defect, so none of the numbers below is settled. That leaves no calculated state at a charge of −3, though one there may be stable. It may lie far lower, so any formation energy below may be far too high, and any charge beyond those that were calculated is a guess. As the Fermi level rises through the gap, the defect's charge goes from +3 to +2, then +1, then −1, then −2. (+3/+2) lies 4.67 eV above the valence-band top and 3.29 eV below the conduction-band bottom. (+2/+1) lies 5.50 eV above the valence-band top and 2.45 eV below the conduction-band bottom. (+1/−1) lies 5.59 eV above the valence-band top and 2.36 eV below the conduction-band bottom. It takes more than one electron at once (negative U), and there the charge 0 lies 0.84 eV higher. (−1/−2) lies 6.45 eV above the valence-band top and 1.51 eV below the conduction-band bottom.", "At a charge of +3, it has 6 F at 2.29 Å. At a charge of +2, with one unpaired electron and 86% of the atoms' spin on one Bi, it has 6 F at 2.36 to 2.74 Å. At a charge of +1, it has 5 F at 2.25 to 2.70 Å, and one B atom has moved 2.3 Å away from it. At a charge of −1, it has 2 F at 2.26 to 2.47 Å, and 3 F atoms have moved 1.9 to 2.5 Å off their sites. At a charge of −2, with one unpaired electron and 74% of the atoms' spin on one Bi, it has 3 F at 2.38 to 2.85 Å, and 2 F atoms have moved 2.1 to 2.5 Å away from it.", "Formation energy, not settled: −1.15 eV with the Fermi level in mid-gap (−13.08 eV at the valence-band top and −1.19 eV at the conduction-band bottom), under the conditions of growth that favour the defect most, with a chemical potential, counted from the element at 0 K, of 0.00 eV for Bi, in equilibrium with elemental Bi. Under the conditions that favour it least, it costs 7.71 eV more. Where the energy is below zero, the defect would form until it had moved the Fermi level.", "At a charge of +2 the defect can capture a hole from the valence-band top, which frees 4.67 eV. Its luminescence isn't settled, since its levels aren't, so these numbers are only for information. The atoms then move, by 7.1 amu^½ Å in mass-weighted distance, and give 1.95 eV to phonons, so the emission peaks at 2.72 eV. Of that relaxation, 0.59 eV is the correction for the cell's size, mostly for the ions' polarisation beyond it. The motion and its forces are only those within the cell. By the forces that set off that motion, the phonons' mean energy is 63 meV, and so the Huang–Rhys factor is 31. That makes the band 0.82 eV wide at half its height in the cold, and 0.90 eV at 300 K. The two states' parabolas cross 0.95 eV up, which is the classical barrier to capture without light. Any error in HSE06's gap passes into these energies.", "At a charge of +3, +1, 0, −1 and −3 at least one starting structure didn't settle, or rearranged the whole cell, and is left out. The search stops at a charge of +3, though the defect has more electrons to lose. So a level may be missing, and the formation energy too high where the Fermi level is low.", "These further numbers aren't settled. A state at a charge of −3 isn't counted, since the whole cell rearranged. If it is counted, then by r²SCAN's own states, at +3, +2, +1, 0, −1, −2 and −3, (−1/−3) lies 1.66 eV below the conduction-band bottom.", "Each charge's spin was chosen at a k-point that splits degenerate levels, and in PBEsol unless another came close there, so a higher one may be the true one. Only its likeliest places were calculated, so a lower one may have been missed. At a charge of +1 it has pushed one B so far that it may have taken that atom's site, and left that atom as the interstitial. The two may then cost less apart. Only the nearest neighbours are listed, so longer bonds may be left out."], "on_the_method": {"known_error": "This sort of defect wasn't checked systematically, but donors' levels deeper than 0.1 eV were 0.4 eV from measured ones on average, and anion vacancies' 0.6 eV; formation energies were 0.5 eV off for Schottky and Frenkel pairs, nearly all in halides, and a like calculation of neutral oxygen vacancies was 0.8 eV off."}}, "run_times": {"this_property": ["Our DFT code, HSE06 single point with band energies (32 atoms, 36 k-points, bands at 1 k-point): 1.9 min on 16 vCPUs (AMD EPYC).", "Our DFT code, r²SCAN single point with band energies (32 atoms, 80 k-points, bands at 4 k-points): 8 s on 16 vCPUs (AMD EPYC).", "Our DFT code, r²SCAN DFPT Γ-point phonons, permittivity and Born charges with their ground state (32 atoms, 36 k-points, further k-points of its own for the field's response): 67 s on 16 vCPUs (AMD EPYC).", "pydefect, finite-size charge corrections, 39 runs: 2 to 4 s each on 4 vCPUs, summing to 97 s.", "Its runs, timed or not, include those on the perfect crystal, and any on an element, but not those behind its hull of competing phases."]}}